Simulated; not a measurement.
{"formula": "Ti2MnIr2AgGa2", "space_group": "P-4m2", "property": "relaxed structure and formation energy", "method": {"name": "r²SCAN", "program": "dft", "known_error": "On magnetic metals in our tests, it missed measured formation enthalpies by 0.08 eV per atom and volumes by 2% on average. Its competing phases and elements may have used any of our builds. Put on one zero, their energies agreed within 0.13 meV per atom in nine of ten, but about one magnetic run in fifty ended in another state."}, "notes": ["A learned potential took the relaxation's first steps, and DFT finished it. No distortion of lower symmetry was looked for, except any that an order of spins or orbitals brings, so the crystal may be unstable against one.", "The values with spin–orbit coupling rest on a further run, with no atom moved and the spins started along c. All the others leave it out.", "The hull is built from a list of measured and predicted phases of these elements, in the same method. Most of those were relaxed by a learned potential and then loosely by DFT, which in a few left the potential's cell as it was.", "In our tests the cohesive energies of 22 transition metals missed by 0.4 eV per atom on average, and a compound carries its elements' errors in proportion.", "The states at the Fermi level are averaged over about 0.1 eV.", "A label such as Ir1 counts that element's sites, in the structure's order.", "Our list of phases has no other structure of this formula, so none was compared.", "r²SCAN can give a metal moments that are too large, or that the real one lacks, and can choose the wrong order."], "values": {"formation_energy_eV_per_atom": -0.524, "energy_above_hull_meV_per_atom": 130, "cohesive_energy_eV_per_atom": 4.95, "band_gap_eV": 0.0, "states_at_fermi_level_per_eV_per_atom": 0.5, "unenhanced_sommerfeld_coefficient_mJ_per_K2_per_mol_of_atoms": 1.18, "density_g_per_cm3": 11.02, "volume_Å3_per_atom": 14.74, "magnetic_order": "antiferromagnetic", "kind_of_order_is_decided_in_this_method": true, "net_moment_μB_per_formula_unit": 0.0, "formation_energy_with_spin_orbit_eV_per_atom": -0.518, "band_gap_with_spin_orbit_eV": 0.0, "states_at_fermi_level_with_spin_orbit_per_eV_per_atom": 0.51, "dimensions_of_bonding": 3, "is_polar": false, "nearest_neighbours_Å": {"Ir–Ga": 2.66, "Mn–Ga": 2.66, "Ti–Ir": 2.66, "Ti–Mn": 2.66, "Ag–Ga": 2.69}, "neighbours": {"Ti": "2 Mn at 2.66 Å, 4 Ir (2 at 2.66 and 2 at 2.70 Å), 2 Ag at 2.70 Å and 6 Ga (1 at 2.93, 1 at 3.07 and 4 at 3.13 Å)", "Mn": "4 Ti at 2.66 Å, 4 Ga at 2.66 Å and 6 Ir (2 at 3.00 and 4 at 3.13 Å)", "Ir1": "4 Ti at 2.66 Å, 4 Ga at 2.66 Å, 2 Ag at 3.00 Å and 4 Mn at 3.13 Å", "Ir2": "4 Ga at 2.69 Å, 4 Ti at 2.70 Å, 2 Mn at 3.00 Å and 4 Ag at 3.13 Å", "Ag": "4 Ga at 2.69 Å, 4 Ti at 2.70 Å and 6 Ir (2 at 3.00 and 4 at 3.13 Å)", "Ga": "2 Mn at 2.66 Å, 4 Ir (2 at 2.66 and 2 at 2.69 Å), 2 Ag at 2.69 Å and 6 Ti (1 at 2.93, 1 at 3.07 and 4 at 3.13 Å)"}, "lowest_mixture_of_other_formulas": [{"formula": "TiIrGa", "space_group": "P-62m", "share_of_atoms": 0.75, "formation_energy_eV_per_atom": -0.865, "structure_is_from": "Alexandria"}, {"formula": "Mn2Ag", "space_group": "I4/mmm", "share_of_atoms": 0.188, "formation_energy_eV_per_atom": -0.03, "structure_is_from": "our own calculations"}, {"formula": "Ag", "share_of_atoms": 0.062}], "energy_above_that_mixture_meV_per_atom": 130}, "structure": {"cell": {"a": 4.433, "c": 6.001}, "sites": [["Ti", "2g", 0, 0.5, 0.2439], ["Mn", "1a", 0, 0, 0], ["Ir", "1b", 0.5, 0.5, 0], ["Ir", "1d", 0, 0, 0.5], ["Ag", "1c", 0.5, 0.5, 0.5], ["Ga", "2g", 0, 0.5, 0.755]], "relaxed_in": "r²SCAN", "before_relaxation": {"source": "a calculated one from the Open Quantum Materials Database", "space_group": "P-4m2", "cell": {"a": 4.292, "c": 6.294}, "sites": [["Ti", "2g", 0, 0.5, 0.2304], ["Mn", "1a", 0, 0, 0], ["Ir", "1b", 0.5, 0.5, 0], ["Ir", "1d", 0, 0, 0.5], ["Ag", "1c", 0.5, 0.5, 0.5], ["Ga", "2g", 0, 0.5, 0.7589]]}}, "notes_on_the_results": {"notes": ["The formation energy is relative to ω-Ti (lower in r²SCAN than its usual form), antiferromagnetic δ-Mn (lower in r²SCAN than its usual form), fcc Ir, fcc Ag and α-Ga."]}, "run_times": {"relaxation_and_ground_state": ["The learned potential PET-OMat, first guess at the structure, which DFT may not use (8 atoms): 10 s on 4 vCPUs (Intel Xeon).", "r²SCAN single point, 2 runs (8 atoms, spin-polarised): 37 s (72 k-points) and 83 s (392 k-points, light settings) on 4 vCPUs (Intel Xeon).", "r²SCAN relaxation, 3 runs (spin-polarised): from 23 s (16 atoms, 144 k-points, 6 steps) to 31 s (8 atoms, 360 k-points, 7 steps) on 16 vCPUs, summing to 80 s.", "r²SCAN single point, 13 runs (spin-polarised): from 24 s (8 atoms, 400 k-points, light settings) to 68 s (16 atoms, 200 k-points, light settings) on 4 vCPUs (Intel Xeon), summing to 9.5 min.", "r²SCAN single point, 4 runs (16 atoms, spin-polarised): from 15 s (256 k-points, light settings) to 41 s (392 k-points) on 16 vCPUs, summing to 97 s.", "r²SCAN single point with band energies (16 atoms, 392 k-points, bands at 100 k-points, spin-polarised): 76 s on 16 vCPUs (Intel Xeon).", "r²SCAN single point with density of states (16 atoms, 75 k-points, 600-point k-mesh for the density of states, spin-polarised): 40 s on 16 vCPUs (Intel Xeon).", "r²SCAN+SOC single point with density of states (16 atoms, 75 k-points, 600-point k-mesh for the density of states): 35 s on 16 vCPUs (AMD EPYC).", "Together these used 2.2 vCPU-hours."]}}